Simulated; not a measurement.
{"formula": "Ba9Al4", "space_group": "I4/m", "property": "relaxed structure and formation energy", "method": {"name": "r²SCAN", "program": "dft", "known_error": "On alloys and other crystals with few anions or none in our tests, it missed measured formation enthalpies by 0.05 eV per atom and volumes by 1.5% on average. Its competing phases and elements may have used any of our builds. Put on one zero, their energies agreed within 0.13 meV per atom in nine of ten, but about one magnetic run in fifty ended in another state."}, "notes": ["A learned potential took the relaxation's first steps, and DFT finished it. No distortion of lower symmetry was looked for, except any that an order of spins or orbitals brings, so the crystal may be unstable against one.", "The hull is built from a list of measured and predicted phases of these elements, in the same method. Most of those were relaxed by a learned potential and then loosely by DFT, which in a few left the potential's cell as it was.", "The states at the Fermi level are averaged over about 0.1 eV.", "A label such as Ba1 counts that element's sites, in the structure's order.", "The formation energy is relative to bcc Ba and fcc Al.", "Our list of phases has no other structure of this formula, so none was compared."], "caution": "Some of these results are doubtful; see the notes after them.", "values": {"formation_energy_eV_per_atom": -0.11, "energy_above_hull_meV_per_atom": 51, "cohesive_energy_eV_per_atom": 2.63, "band_gap_eV": 0.0, "states_at_fermi_level_per_eV_per_atom": 1.22, "unenhanced_sommerfeld_coefficient_mJ_per_K2_per_mol_of_atoms": 2.89, "density_g_per_cm3": 3.91, "volume_Å3_per_atom": 43.85, "magnetic_order": "ferromagnetic", "kind_of_order_is_decided_in_this_method": false, "net_moment_μB_per_formula_unit": 0.34, "dimensions_of_bonding": 3, "is_polar": false, "nearest_neighbours_Å": {"Ba–Al": 3.51}, "neighbours": {"Ba1": "4 Al at 3.60 Å and 8 Ba at 4.23 Å [cuboctahedron]", "Ba2": "4 Al (1 at 3.51, 2 at 3.60 and 1 at 4.08 Å) and 8 Ba at 3.87 to 4.55 Å", "Ba3": "5 Al (1 at 3.60, 2 at 3.67 and 2 at 4.22 Å) and 8 Ba at 3.87 to 4.31 Å", "Al": "10 Ba at 3.51 to 4.22 Å"}, "lowest_mixture_of_other_formulas": [{"formula": "Ba4Al5", "space_group": "P6_3/mmc", "share_of_atoms": 0.554, "formation_energy_eV_per_atom": -0.292, "structure_is_from": "the Materials Project"}, {"formula": "Ba", "share_of_atoms": 0.446}], "energy_above_that_mixture_meV_per_atom": 51}, "structure": {"cell": {"a": 13.881, "c": 5.917}, "sites": [["Ba", "2a", 0, 0, 0], ["Ba", "8h", 0.1163, 0.368, 0], ["Ba", "8h", 0.3116, 0.6098, 0], ["Al", "8h", 0.1008, 0.761, 0]], "relaxed_in": "r²SCAN", "before_relaxation": {"source": "a guess, made by putting other elements into another crystal's structure, and relaxing or resizing it with learned potentials", "space_group": "I4/m", "cell": {"a": 13.792, "c": 5.871}, "sites": [["Ba", "2a", 0, 0, 0], ["Ba", "8h", 0.1141, 0.3654, 0], ["Ba", "8h", 0.3111, 0.6104, 0], ["Al", "8h", 0.104, 0.7597, 0]]}}, "notes_on_the_results": {"notes": ["The relaxed crystal is itself among the listed phases, one built by analogy with a form of Ba₉In₄.", "The magnetic order is undecided, since a rougher run with opposed spins, which are slight within the atomic spheres, ended near or below parallel spins and wasn't followed up. DFT often gives a metal weak moments that the real one lacks, so this one's may not be real."]}, "run_times": {"relaxation_and_ground_state": ["The learned potential PET-MAD, first guess at the structure, which DFT may not use (13 atoms): 11 s on 4 vCPUs (Intel Xeon).", "r²SCAN single point, 2 runs (13 atoms): 10 s (81 k-points, light settings) and 34 s (24 k-points, spin-polarised) on 4 vCPUs (AMD EPYC).", "r²SCAN single point, 10 runs (spin-polarised, light settings): from 8 s (13 atoms, 80 k-points) to 2.3 min (26 atoms, 48 k-points) on 16 vCPUs (AMD EPYC), summing to 5.5 min.", "r²SCAN relaxation, 3 runs (13 atoms): from 14 s (160 k-points, 4 steps) to 45 s (81 k-points, spin-polarised, 6 steps) on 16 vCPUs (AMD EPYC), summing to 92 s.", "r²SCAN single point with band energies (13 atoms, 160 k-points, bands at 79 k-points, spin-polarised): 51 s on 16 vCPUs (AMD EPYC).", "Together these used 2.2 vCPU-hours."]}}